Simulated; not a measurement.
{"formula": "C8H6Cl4CuN4", "space_group": "P2_1/c", "property": "effective masses", "method": {"name": "r²SCAN+rVV10 without spin–orbit coupling or phonons, as the bare bands' conductivity masses, averaged over each edge's carriers at 300 K", "program": "The DFT code and BoltzTraP2 26.3.1"}, "notes": ["A carrier's mass is the harmonic mean over directions.", "The distance to the next band is the least at one k-point, among the states within 0.1 eV of the edge.", "Spin–orbit coupling splits a degenerate valence top, and can make the holes' density-of-states mass lighter.", "The moments are held in their order, which a real crystal may have lost at 300 K. Another order, even of nearly the same energy, can halve or double a heavy mass.", "Values are capped at 50 mₑ. A heavier mass is only rough, and the interpolation's noise can make it far too light.", "The remaining notes are on the crystal's structure and ground state.", "r²SCAN binds monovalent Cu in halides too weakly against divalent Cu and the metal, by 0.3 to 0.5 eV for each Cu atom in our tests against measurement. So it makes the real CuCl, CuBr and CuI unstable, and halides with less Cu too stable.", "Without a U, the gap in r²SCAN+rVV10 of a compound with moments on an open d shell can be several times too narrow.", "r²SCAN+rVV10 can choose the wrong magnetic order, or give one to a crystal that really has none."], "caution": "Some of these results are doubtful; see the notes after them.", "values": {"electron_mass_mₑ": 11, "electron_masses_by_direction_mₑ": {"along b": 3.8, "at 34° from [10−1]": "over 50", "at 31° from [101]": "over 50"}, "electron_density_of_states_mass_mₑ": 10, "effective_density_of_conduction_states_at_300_K_per_cm3": 8.4e+20, "distance_to_the_next_conduction_band_of_its_spin_eV": 0.0, "hole_mass_mₑ": 5.6, "hole_masses_by_direction_mₑ": {"along b": 2.9, "along a": 5.3, "normal to the ab plane": "over 50"}, "hole_density_of_states_mass_mₑ": 6.4, "effective_density_of_valence_states_at_300_K_per_cm3": 4.1e+20, "distance_to_the_next_valence_band_of_its_spin_eV": 0.0}, "structure": {"cell": {"a": 3.661, "b": 9.796, "c": 15.956, "beta": 99.34}, "sites": [["Cu", "2a", 0, 0, 0], ["C", "4e", 0.0115, 0.1248, 0.1688], ["C", "4e", 0.04, 0.231, 0.2272], ["C", "4e", 0.1586, 0.2258, 0.568], ["C", "4e", 0.1947, 0.1235, 0.6294], ["N", "4e", 0.0665, 0.1485, 0.0891], ["N", "4e", 0.1313, 0.1426, 0.7073], ["H", "4e", 0.0127, 0.7147, 0.2086], ["H", "4e", 0.0591, 0.522, 0.3148], ["H", "4e", 0.2034, 0.2085, 0.5036], ["Cl", "4e", 0.3259, 0.5386, 0.103], ["Cl", "4e", 0.4384, 0.6274, 0.5823]], "relaxed_in": "r²SCAN+rVV10", "starting_structure": "a measured one from the Crystallography Open Database"}, "ground_state": {"method": "r²SCAN+rVV10", "program": "dft", "energy_above_hull_meV_per_atom": 276, "magnetic_order": "antiferromagnetic"}, "notes_on_the_results": {"notes": ["Electrons: 3.82 mₑ along b, 99 at 34° from [10−1] and 130 at 31° from [101], with a harmonic mean of 10.7. Their density-of-states mass, with all bands and valleys, is 10.4 mₑ. At the edge's own wavevector, the next band of its spin lies 0.01 eV higher. Among the states within 0.1 eV of the edge, that vertical distance falls to zero.", "Holes: 2.93 mₑ along b, 5.32 along a and 90 normal to the ab plane, with a harmonic mean of 5.55. Their density-of-states mass, with all bands and valleys, is 6.39 mₑ. Two bands of one spin meet at the edge, to within 5 meV.", "The gap of these bands, 1.43 eV, is well under HSE06's, 3.30, but HSE06 can overstate the gaps of such compounds, so either may be the nearer.", "The magnetic cell is twice as large as the crystal's primitive cell. That folds the bands, so the next band can be the same one, brought from another wavevector."], "on_the_method": {"known_error": "We have no test on magnets or on crystals of molecules or on bands as narrow as its electrons' and holes', whose masses depend strongly on the functional, and whose real carriers often hop as small polarons."}}, "run_times": {"this_property": ["r²SCAN+rVV10 single point with band energies, 8 runs (92 atoms, 36 k-points, spin-polarised): from 38 s (bands at 1 k-point) to 6.2 min (bands at 160 k-points) on 16 vCPUs, summing to 32 min.", "BoltzTraP2, band interpolation and Boltzmann transport (92 atoms, 16 bands, 181 irreducible k-points): 4 s on 4 vCPUs (AMD EPYC).", "Together these used 8.5 vCPU-hours."]}}